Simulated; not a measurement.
{"formula": "CaRhPdIn", "space_group": "F-43m", "property": "plasma frequency and Fermi velocity", "method": {"name": "r²SCAN", "program": "The DFT code and BoltzTraP2 26.3.1", "known_error": "In our tests on 28 metals, its plasma frequencies missed the measured ones by 13% in the median and were mostly too high, most of all in the magnets Fe and FeSn, at 1.7 and 2.6 times the measured."}, "notes": ["BoltzTraP2 interpolated the bands from 104 irreducible k-points. The sums over the Fermi surface are at 300 K, without spin–orbit coupling. The plasma frequency is Drude's, unscreened. All electrons are taken to have one mean free path λ, which isn't calculated. Correlations that make electrons heavier are left out."], "structure": {"cell": {"a": 6.632}, "sites": [["Ca", "4a", 0, 0, 0], ["Rh", "4c", 0.25, 0.25, 0.25], ["Pd", "4d", 0.75, 0.75, 0.75], ["In", "4b", 0.5, 0.5, 0.5]], "relaxed_in": "r²SCAN", "starting_structure": "a calculated one from the Alexandria database"}, "values": {"plasma_frequency_eV": 4.64, "rms_fermi_velocity_1e5_m_per_s": 5.11, "resistivity_times_mean_free_path_1e-16_ohm_m2": 13.6}, "ground_state": {"method": "r²SCAN", "program": "dft", "energy_above_hull_meV_per_atom": 70, "magnetic_order": "none"}, "notes_on_the_results": {"notes": ["On their own k-mesh, these sums have 0.58 states per eV and atom at the Fermi level."]}, "run_times": {"this_property": ["r²SCAN single point with band energies, 3 runs (4 atoms, 9×9×9 k-mesh): from 7 s (bands at 45 k-points) to 20 s (bands at 320 k-points) on 4 vCPUs (AMD EPYC), summing to 34 s.", "BoltzTraP2, band interpolation and Boltzmann transport, 2 runs (4 atoms, 3 bands): 6 s (45 irreducible k-points) and 6 s (104 irreducible k-points) on 4 vCPUs (AMD EPYC).", "Together these used 3.1 vCPU-minutes."]}}